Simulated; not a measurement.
{"formula": "Ta7Fe6", "space_group": "R-3m", "property": "electric field gradients and quadrupole couplings", "method": {"name": "r²SCAN", "program": "dft", "known_error": "In our tests on 74 crystals, none a known magnet or with a U, 83 quadrupole couplings lay typically 10% from the measured ones, but small ones can be far off, and in four salts with nearly degenerate d orbitals Fe's Mössbauer splittings were mostly 1.6 to 3 times too large."}, "notes": ["The gradients are for atoms at rest. Vzz is the tensor's principal value of largest size. A coupling is the size of eQVzz/h, for the isotope's tabulated quadrupole moment Q (Stone, IAEA, INDC(NDS)-0833, 2021). A site's number counts its element's sites in the structure's order.", "Spin–orbit coupling is left out, which can move the gradients at and beside Ta. In our tests it moved some heavy elements' by next to nothing, and Bi's in Bi₂Se₃ by over half.", "The gradients are those of the magnetic state, whose order, uneven filling of the orbitals or slight distortion can give a site a gradient or an asymmetry that the structure's symmetry forbids. Where it makes a site's atoms differ, the largest is given. An NQR line leaves out the hyperfine field of that order, which would split it.", "The remaining notes are on the crystal's structure and ground state.", "r²SCAN can give a metal moments that are too large, or that the real one lacks, and can choose the wrong order."], "caution": "Some of these results are doubtful; see the notes after them.", "structure": {"cell": {"a": 4.928, "c": 27.499}, "sites": [["Ta", "3a", 0, 0, 0], ["Ta", "6c", 0, 0, 0.1667], ["Ta", "6c", 0, 0, 0.3491], ["Ta", "6c", 0, 0, 0.4526], ["Fe", "18h", 0.1642, 0.8358, 0.7443]], "relaxed_in": "r²SCAN", "starting_structure": "a calculated one from the Materials Project"}, "values": {"sites": {"Ta1": {"Vzz_1e21_V_per_m2": -8.85, "asymmetry": 0.0, "Vzz_axis": "along c", "isotope": "181Ta", "quadrupole_coupling_size_MHz": 678, "highest_NQR_line_MHz": 145}, "Ta2": {"Vzz_1e21_V_per_m2": -11.8, "asymmetry": 0.0, "Vzz_axis": "along c", "isotope": "181Ta", "quadrupole_coupling_size_MHz": 904, "highest_NQR_line_MHz": 194}, "Ta3": {"Vzz_1e21_V_per_m2": 2.17, "asymmetry": 0.0, "Vzz_axis": "along c (towards a neighbouring Ta)", "isotope": "181Ta", "quadrupole_coupling_size_MHz": 167, "highest_NQR_line_MHz": 35.7}, "Ta4": {"Vzz_1e21_V_per_m2": 10.1, "asymmetry": 0.0, "Vzz_axis": "along c (towards a neighbouring Ta)", "isotope": "181Ta", "quadrupole_coupling_size_MHz": 774, "highest_NQR_line_MHz": 166}, "Fe": {"Vzz_1e21_V_per_m2": -2.11, "asymmetry": 0.18}}}, "ground_state": {"method": "r²SCAN", "program": "dft", "energy_above_hull_meV_per_atom": 0, "magnetic_order": "antiferromagnetic"}, "notes_on_the_results": {"notes": ["By Löwdin's projections, Ta1's d orbitals hold 4.37 electrons, and dxy + dx²−y² − (dxz + dyz)/2 − dz² is −0.03, with z along the axis of Vzz; Ta2's d orbitals hold 4.13 electrons, and dxy + dx²−y² − (dxz + dyz)/2 − dz² is 0.00, with z along the axis of Vzz; Ta4's d orbitals hold 4.20 electrons, and dxy + dx²−y² − (dxz + dyz)/2 − dz² is −0.30, with z along the axis of Vzz. These counts move charge from anions to cations, so they compare only between sites with like neighbours, and to about 0.03 electron. A positive imbalance makes Vzz more positive, but uneven p orbitals, which aren't counted, often outweigh it.", "At Fe, a coarser mesh of k-points may change the gradient by up to a quarter, or by 0.04 × 10²¹ V/m² where it is small."]}, "run_times": {"this_property": ["r²SCAN single point with electric field gradients, 2 runs (13 atoms, spin-polarised): 47 s (500 k-points) and 92 s (1,323 k-points) on 16 vCPUs (AMD EPYC).", "r²SCAN single point (13 atoms, 500 k-points, spin-polarised): 52 s on 16 vCPUs (AMD EPYC).", "Together these used 51 vCPU-minutes."]}}